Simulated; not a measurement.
{"formula": "MnV2O5", "space_group": "Cmcm", "property": "altermagnetism and spin splitting", "method": {"name": "r²SCAN+U (U = 1.7 eV on Mn and 1 eV on V)", "program": "dft", "known_error": "Its classing of a given order agreed with a second analysis for all 137 antiferromagnets in our tests, so it is as sure as the calculated order and structure."}, "notes": ["These values belong to the calculated collinear order, which may well not be the real one, and another order would have others.", "The remaining notes are on the crystal's structure and ground state.", "In our tests on oxides, the gap in r²SCAN with a U missed measured ones by 0.5 eV on average, and was about as often too wide as too narrow.", "r²SCAN+U can choose the wrong magnetic order, or give one to a crystal that really has none."], "values": {"is_altermagnet": false, "largest_spin_moment_within_a_sphere_μB": 3.94}, "structure": {"cell": {"a": 3.771, "b": 9.567, "c": 10.141}, "sites": [["Mn", "4c", 0, 0.1856, 0.25], ["V", "8f", 0, 0.1395, 0.5698], ["O", "4c", 0, 0.7813, 0.25], ["O", "8f", 0, 0.0354, 0.1117], ["O", "8f", 0, 0.3055, 0.0594]], "relaxed_in": "r²SCAN+U (U = 1.7 eV on Mn and 1 eV on V)", "starting_structure": "a calculated one from the Alexandria database"}, "ground_state": {"method": "r²SCAN+U", "program": "dft", "energy_above_hull_meV_per_atom": 24, "magnetic_order": "antiferromagnetic"}, "notes_on_the_results": {"notes": ["In the calculated order, spins are parallel out to 3.02 Å, and opposed in half of the Mn–V pairs at 3.11 Å and in half of the V–V pairs at 3.17 Å. The real crystal's pattern can be another.", "It isn't an altermagnet, since a translation takes one spin's atoms to the other's, which makes the two spins' bands the same at every k-point. None of the orders that were searched is one."]}}